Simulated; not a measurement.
{"title": "Diffusion of Cu through TiSi, by Si vacancies", "series": ["Cu in silicides, on a non-metal's site", "Guests in TiSi, on the Si site"], "method": "Plane-wave PAW DFT in our DFT code, in a neutral periodic cell of the ideal crystal, of fixed size, at 0 K, with no zero-point energy or spin–orbit coupling. The learned potential PET-MAD-S 1.6 proposed starting structures, and gives none of the values. r²SCAN relaxed them with quicker settings: a 2×2×2 k-mesh, a smearing of 0.2 eV, coarser grids, larger cores for a host's late metals, and plane waves that fade out around 390 eV. r²SCAN's energies are single points at those structures, on a 6×6×5 mesh (interpolated from a coarser one) with that cutoff at 450 eV and a search for lower electronic and magnetic states, and are extrapolated from a smearing of 0.1 eV to none. PBEsol, RPBE and optB86b-vdW gave single points on the coarse mesh, with spin only where r²SCAN has moments and with those structures stretched to each one's own lattice, and take r²SCAN's correction for the mesh.", "search": "The potential found 22 forms and tried 101 paths between them. r²SCAN then made 17 relaxations, screened the saddles that could matter by single points, and made 10 climbing-image elastic bands, from bent starts. No saddle's vibrations were calculated. The search allows one vacancy, within 5.0 Å of the guest, and at most one host atom on a wrong site, so it leaves out clusters of vacancies. This is diffusion through the perfect lattice, while in a real film grain boundaries are often much faster.", "definitions": "The migration barrier is the highest saddle of the lowest path found on which the guest can travel without end, over the defect's lowest form. The pair has to travel as a whole, so the vacancy must also get round the guest, or leave it and come back. A binding energy is positive where the two attract. The activation energies are the highest saddle over the lone guest on its site, with and without the cost of making the vacancy, and hold at low temperature while few guests are paired. But where a vacancy costs less than the binding energy, most guests on these sites are paired in equilibrium, so the one with equilibrium vacancies counts from the pair, and equals the migration barrier. Clusters aren't allowed for. A guest that prefers another sort of site has to pay that difference too. A removed host atom goes to a reservoir at either of two limits. Each is where the host meets that pure element (hexagonal close-packed Ti; diamond-cubic Si) or, if that comes first, where the other element's vacancies cost nothing. Each method has its own limits, which are named as in r²SCAN. These are outer bounds, which ignore antisites, the host's other compounds and any that the guest would form. A relaxation volume is by how much the defect would swell the crystal at a fixed shape (which the bulk modulus also assumes), and directions are on the conventional cell's three axes.", "known_errors": "Against measurements, the main method's activation energies with equilibrium vacancies, taken at a pure element's chemical potential or midway between the two and not at these records' narrower limits, were 51% off on average (2.25 eV, and at worst 101% too high, for Mo in MoSi₂) for 10 cases in TiC, ZrC, NbC, NiAl, MoSi₂, TiSi₂, CoSi₂ and TiN, and 9 were too high. That misses our mark for the values. The other functionals erred alike. The cell's size and the search's limits explain a part. The rest, which wasn't tested, is probably that real samples are off stoichiometry, and diffuse by clusters of defects or along boundaries. So diffusion in a real film may be many decades faster. The barrier wasn't checked apart from the other terms. In tests, a final mesh 1.6 times as dense moved 9 barriers by 0.01 eV on average (0.4% of their size, and 0.03 eV at most), and 21 vacancies' formation energies by 0.03 eV on average (1.4% of their size, and 0.13 eV at most). Cells of twice the size moved 14 barriers by 0.09 eV on average (3.0% of their size, and 0.39 eV at most), and 12 vacancies' formation energies by 0.07 eV on average (2.3% of their size, and 0.29 eV at most). VASP in our DFT code's place moved 7 barriers by 0.01 eV on average (0.3% of their size, and 0.02 eV at most), and 4 vacancies' formation energies by 0.01 eV on average (0.3% of their size, and 0.02 eV at most). The search can miss a lower path or form. Of 53 routes that a test searched again, twice as hard and with other potentials, 4 ended with a saddle or a resting form over 0.1 eV lower, and 2 with one that much higher, by up to 23% of the barrier. Binding energies are less sure in proportion. The denser mesh moved 7 of them by 0.03 eV on average (9% of their size, and 0.06 eV at most), and the larger cells moved 10 by 0.04 eV (10%, and 0.14 eV at most).", "doubts": ["Some of these results are doubtful; see the notes after them."], "host": {"name": "TiSi", "structure": "FeB type", "space_group": "Pnma (62)", "r²SCAN lattice constants, Å": [6.507, 3.631, 4.99], "r²SCAN bulk modulus, GPa": 155, "supercell": "96 sites, at least 11.91 Å from their images", "formation energy, eV per atom": {"r²SCAN": -0.81, "PBEsol": -0.85, "RPBE": -0.74, "optB86b-vdW": -0.77}, "r²SCAN mean Bader charges, e": {"Ti": 1.26, "Si": -1.26}, "r²SCAN chemical potentials, in eV from the pure elements'": {"Ti-rich": {"Ti": 0.0, "Si": -1.61}, "Si-rich": {"Ti": -1.61, "Si": 0.0}}}, "values": {"migration barrier, eV": {"r²SCAN": 2.97, "PBEsol": 2.86, "RPBE": 2.73, "optB86b-vdW": 2.77}, "vacancy's formation energy, eV": {"against pure Si": {"r²SCAN": 2.82, "PBEsol": 3.01, "RPBE": 2.55, "optB86b-vdW": 2.8}, "Ti-rich": {"r²SCAN": 1.21, "PBEsol": 1.3, "RPBE": 1.07, "optB86b-vdW": 1.25}, "Si-rich": {"r²SCAN": 2.82, "PBEsol": 3.01, "RPBE": 2.55, "optB86b-vdW": 2.8}}, "activation energy with equilibrium vacancies, eV": {"Ti-rich": {"r²SCAN": 4.21, "PBEsol": 4.2, "RPBE": 3.84, "optB86b-vdW": 4.06}, "Si-rich": {"r²SCAN": 5.82, "PBEsol": 5.9, "RPBE": 5.32, "optB86b-vdW": 5.6}}, "binding energy of the lowest pair, eV": {"r²SCAN": -0.03, "PBEsol": -0.04, "RPBE": -0.03, "optB86b-vdW": -0.03}, "activation energy at a fixed concentration of vacancies, eV": {"r²SCAN": 3.0, "PBEsol": 2.9, "RPBE": 2.77, "optB86b-vdW": 2.8}, "r²SCAN binding energy of a pair 4.99 Å apart, eV": -0.03, "directions": "That barrier is for travel along [0 1 0] or any equivalent. A vacancy that goes further than 5.0 Å from the guest wasn't tried, and might open more directions at that barrier.", "migration barrier in all three dimensions (an upper bound), eV": {"r²SCAN": 2.99, "PBEsol": 2.9, "RPBE": 2.74, "optB86b-vdW": 2.81}, "agreement": "r²SCAN, PBEsol, RPBE and optB86b-vdW put the migration barrier from 2.73 to 2.97 eV, a spread of 8% of r²SCAN's value."}, "rates": {"about": "Each is log₁₀ of a rate in s⁻¹, as ν exp(−E/kT) with that functional's energy. ν is 6.8 THz, the frequency in a sine-shaped well of the limiting hop's r²SCAN height, length and mass. That leaves out the entropy and the number of equivalent hops, which can add two or more decades, and an error of 0.1 eV is 0.75 decades at 400 °C.", "one pair's passages over the highest saddle": {"100 °C": {"r²SCAN": -27.3, "PBEsol": -25.8, "RPBE": -24.1, "optB86b-vdW": -24.6}, "400 °C": {"r²SCAN": -9.4, "PBEsol": -8.6, "RPBE": -7.6, "optB86b-vdW": -7.9}, "800 °C": {"r²SCAN": -1.1, "PBEsol": -0.6, "RPBE": -0.0, "optB86b-vdW": -0.2}}}, "the lowest form, in r²SCAN": {"form": "The guest is on a site of Si, 0.04 Å from its centre. Empty site: Si (5.0 Å from the guest).", "guest's nearest atoms' distances, Å": {"Si": [2.3, 2.3], "Ti": [2.59, 2.59, 2.6, 2.62, 2.62, 2.76, 2.77]}, "guest's Bader charge, e": -1.2, "guest's Bader volume, Å³": 16.9, "guest's moment, μB": 0.0, "relaxation volume, Å³": -2.3, "atoms around the guest (x y z from it, Å)": "Si -0.51 -1.77 1.38; Si -0.52 1.77 1.38; Ti -1.39 -1.84 -1.20; Ti -1.39 1.84 -1.20; Ti 0.89 0.00 -2.44; Ti 1.87 1.83 0.07; Ti 1.87 -1.83 0.07; Ti 0.90 0.00 2.61; Ti -2.40 0.00 1.37; Si -3.18 0.00 -1.06; Si 3.26 0.00 -1.05"}, "the highest saddle, in r²SCAN": {"on a hop in which": "an atom of Si moves 3.32 Å", "that atom's nearest atoms' distances, Å": {"Ti": [2.29, 2.3, 2.53, 2.72, 2.78]}, "guest's nearest atoms' distances, Å": {"Si": [2.26, 2.33], "Ti": [2.41, 2.49, 2.55, 2.64, 2.69, 2.69, 2.79]}, "guest's Bader charge, e": -1.3, "guest's Bader volume, Å³": 16.7, "guest's moment, μB": 0.0, "relaxation volume, Å³": 5.1, "atoms around the guest (x y z from it, Å)": "Si -0.39 -1.75 1.38; Si -0.34 1.90 1.31; Ti 1.99 1.35 0.15; Ti -1.25 -1.79 -1.21; Ti -1.23 1.90 -1.17; Ti -2.26 0.06 1.37; Ti 2.01 -1.78 0.03; Ti 1.08 0.04 -2.47; Ti 1.01 0.04 2.59; Si -3.02 0.07 -1.07"}, "path": {"about": "Energies here are r²SCAN's with the quicker settings, over form A, which is the lowest with the final ones. These hops can be repeated without end, and each round advances the guest by 1.82 Å along [0 1 0] on average.", "forms": {"A": {"energy, eV": 0.0, "form": "The guest is on a site of Si, 0.04 Å from its centre. Empty site: Si (5.0 Å from the guest)."}, "B": {"energy, eV": 0.04, "form": "The guest is on a site of Si, 0.06 Å from its centre. Empty site: Si (4.0 Å from the guest)."}, "C": {"energy, eV": 0.06, "form": "The guest is on a site of Si, 0.05 Å from its centre. Empty site: Si (4.1 Å from the guest)."}, "D": {"energy, eV": 0.04, "form": "The guest is on a site of Si, 0.05 Å from its centre. Empty site: Si (5.0 Å from the guest)."}, "E": {"energy, eV": 0.11, "form": "The guest is on a site of Si, 0.06 Å from its centre. Empty site: Si (3.6 Å from the guest)."}, "F": {"energy, eV": 0.5, "form": "The guest is on a site of Si, 0.14 Å from its centre. Empty site: Si (2.3 Å from the guest)."}}, "hops": [{"from": "A", "to": "B", "in which": "an atom of Si moves 2.14 Å", "top, eV": 0.82}, {"from": "B", "to": "C", "in which": "an atom of Si moves 3.31 Å", "top, eV": 2.93}, {"from": "C", "to": "D", "in which": "an atom of Si moves 2.14 Å", "top, eV": null, "note": "Its top wasn't converged in DFT, but was judged to lie below the highest."}, {"from": "D", "to": "E", "in which": "an atom of Si moves 3.32 Å", "top, eV": 3.0}, {"from": "E", "to": "F", "in which": "an atom of Si moves 2.13 Å", "top, eV": null, "note": "Its top wasn't converged in DFT, but was judged to lie below the highest."}, {"from": "F", "to": "F", "in which": "the guest moves 1.99 Å", "top, eV": null, "note": "Its top wasn't converged in DFT, but was judged to lie below the highest."}, {"from": "F", "to": "E", "in which": "an atom of Si moves 2.13 Å", "top, eV": null, "note": "Its top wasn't converged in DFT, but was judged to lie below the highest."}, {"from": "E", "to": "D", "in which": "an atom of Si moves 3.32 Å", "top, eV": 3.0}, {"from": "D", "to": "C", "in which": "an atom of Si moves 2.14 Å", "top, eV": null, "note": "Its top wasn't converged in DFT, but was judged to lie below the highest."}, {"from": "C", "to": "B", "in which": "an atom of Si moves 3.31 Å", "top, eV": 2.93}, {"from": "B", "to": "A", "in which": "an atom of Si moves 2.14 Å", "top, eV": 0.82}]}, "notes_on_the_results": {"doubts": ["A host atom's hop limits the path, and atoms can take wrong sites well under its top. Cycles with two host atoms on wrong sites weren't tried, so the barrier is an upper bound."]}, "run_times": ["r²SCAN relaxation of the perfect supercell, in our DFT code (96 atoms): 67 s on 16 vCPUs (AMD EPYC).", "r²SCAN single points at the full cutoff, on the fine mesh with a search for lower electronic states, and on the coarse mesh, in our DFT code, 9 runs (95 to 96 atoms): 31 to 62 s each on one H100.", "single points in PBEsol, RPBE, optB86b-vdW, in our DFT code, 4 runs (95 to 96 atoms): 12 to 116 s each on one H100.", "relaxations of a reference crystal or molecule in each functional, in our DFT code, 8 runs (1 to 8 atoms): 6 to 63 s each on 8 vCPUs (AMD EPYC).", "a search for forms and paths with the learned potential PET-MAD-S 1.6, which only proposes structures (95 atoms): 779 s on 8 vCPUs (Intel Xeon).", "a stretch of the search for the lowest path, which is many r²SCAN relaxations and elastic bands, in our DFT code (95 atoms): 145 s on one H100.", "a search for single sites' forms with the learned potential PET-MAD-S 1.6, which only proposes structures, 2 runs (95 to 96 atoms): 75 to 282 s each on 4 vCPUs (Intel Xeon).", "r²SCAN relaxations of one site, in our DFT code, 2 runs (95 to 96 atoms): 55 to 70 s each on 8 vCPUs (AMD EPYC)."]}